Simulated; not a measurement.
{"material": "amorphous SiO₂/largely crystalline HfO₂ with an oxide layer of 50% Li and 50% Sr", "family": "dipole layers between amorphous silica and largely crystalline hafnia", "design": {"dopant": "Sr", "codopant": "Li", "share": 50}, "added_cations_1e14_per_cm2": {"Li": 3.63, "Sr": 3.63}, "method": "Learned potentials made this structure. NEP89 quenched the two films, and PET-MAD relaxed them, and then, with every mass set to 25 u, melted the middle of the stack at 5000 K, held it at 3200 K for 4.5 ps, cooled it to 1400 K in 9 ps and then to 100 K, and relaxed it. r²SCAN at 500 eV (PAW, Γ point, dipole correction) then relaxed it for up to 12 steps, towards 0.12 eV/Å. Atoms tagged 0 stayed where the potentials put them, and those tagged 2 moved as one body. The undoped stacks' and crystalline oxides' values were calculated beforehand in the DFT code, with the same PAW files. A threshold shift is the vacuum step of a blank, which is the same stack with a layer of HfO₂, less this stack's.", "check_against_measurements": "This method missed its check: for six elements, differences between mean shifts were 0.32 V off, where 0.25 was allowed and predicting no change gives 0.44. That supports a large change's direction, and not its size. The other quantities are unchecked. No measured shift was compared for Li. Measured with Sr alone, in other stacks: the most negative of five caps of unknown dose (Kirsch et al., Applied Physics Letters, 2008), whose shifts were 0.25 to 0.6 V in size (Sivasubramani et al., VLSI Symposium 2007).", "limits": "There is no silicon channel, gate metal or fixed charge, and the layer was put at the interface by hand. The potentials have no explicit long-range electrostatics. PET-MAD's energies favour large dipoles more than r²SCAN's do, so it probably exaggerates differences between layers. The slab's free faces can set its gap. The melt's height is fixed by an assumed volume for each oxide, which the added thickness mostly repeats.", "note": "This is one small glass. Its step scatters from glass to glass by 0.6 to 1.2 V, depending on the layer, so only the mean of many is a prediction. A state's shares are as the DFT code divides it among the atoms, and another division would give other shares.", "zero_of_the_shifts": "The blank only adds HfO₂ to HfO₂, which should shift nothing, yet its vacuum step lies 0.26 ± 0.05 V from that of the stack with no layer, for an unknown cause. So the zero of these shifts is unsure by about that much, and those from the blank were mostly more negative than the measured ones.", "threshold_shift_of_all_cells_V": {"mean": -0.884, "standard_error": 0.082, "cells": 128, "mean_from_the_stack_with_no_layer": -0.619}, "r2SCAN": {"vacuum_step_hafnia_less_silica_eV": -0.614, "slab_gap_eV": 4.005, "highest_filled_state_shares": {"Si": 0.0, "O": 0.95, "Hf": 0.04, "Sr": 0.0, "Li": 0.0}, "lowest_empty_state_shares": {"Si": 0.0, "O": 0.41, "Hf": 0.58, "Sr": 0.0, "Li": 0.0}, "threshold_shift_V": -1.69, "largest_force_left_eV_per_angstrom": 0.102, "dopants": {"Li": {"effective_coordination_number": 2.86, "oxygen_bond_angstrom": 1.996, "share_of_its_oxygens_on_Si": 0.64, "share_of_its_oxygens_on_Hf": 0.45}, "Sr": {"effective_coordination_number": 5.57, "oxygen_bond_angstrom": 2.57, "share_of_its_oxygens_on_Si": 1.0, "share_of_its_oxygens_on_Hf": 0.12}}, "Si_O_Si_bridges": 39, "oxygens_on_one_Si": 18, "O_O_bonds": 0}, "structure_from_the_learned_potentials": {"cell_angstrom": [10.5, 10.5, 28.0], "elements": "Si O Si Si Si O O Si O O Si O O O O O Si O Si O O O O Si O Si Si O O O O Si O O O Si Si Si O O O Si Si Si Si O Si O O O O O O Si O O Si O O O O O O O O O Si O O Si O O Hf Hf O O O O Hf O Hf O O O O O O O Hf O O O O Hf Hf O O O Hf Hf O O Hf Hf O O O Hf O O O O O O O Hf Hf O Hf O O O O O O O O Hf O Hf O Hf Hf O O Hf O Hf O Hf O Hf Hf O O O Sr Li Sr Li O O Sr Li Li O Sr O", "tags": "00010100000110000111010101100011010000111011011010101100001101001110101121222121112211121121222212212221221122112221221111221112121121122122111111111111111111", "positions_angstrom": [[4.517, 4.554, 6.01], [3.075, 4.313, 6.703], [4.161, 9.939, 6.027], [0.244, 8.248, 16.642], [8.043, 7.101, 6.092], [4.176, 0.613, 10.056], [4.951, 3.144, 5.353], [3.866, 0.668, 8.508], [1.1, 3.578, 8.37], [8.564, 9.489, 8.458], [5.426, 1.963, 6.37], [0.456, 0.466, 12.594], [10.26, 2.847, 13.532], [9.339, 2.092, 8.098], [1.422, 2.11, 6.262], [8.844, 5.83, 5.496], [1.598, 0.598, 6.843], [7.563, 4.808, 10.309], [3.687, 1.516, 13.854], [6.559, 8.95, 10.236], [9.036, 8.365, 6.154], [3.828, 0.093, 13.153], [6.899, 2.22, 6.936], [8.608, 2.967, 13.734], [2.257, 0.732, 8.322], [6.247, 5.576, 10.841], [8.152, 9.321, 10.016], [7.51, 6.721, 7.59], [4.508, 1.939, 7.724], [8.569, 0.456, 6.201], [10.178, 7.857, 12.7], [10.274, 7.357, 11.144], [5.689, 4.797, 7.116], [10.232, 6.678, 17.014], [2.621, 10.382, 5.807], [6.006, 6.187, 7.889], [9.541, 4.578, 6.211], [8.461, 1.982, 6.717], [6.652, 6.819, 11.754], [5.527, 6.054, 9.432], [1.22, 7.705, 10.591], [9.264, 9.726, 6.991], [4.105, 4.271, 12.855], [10.142, 7.163, 14.164], [1.624, 3.633, 6.817], [2.147, 2.05, 14.007], [0.643, 1.465, 13.832], [5.227, 0.574, 5.555], [10.004, 5.737, 11.172], [0.638, 4.596, 5.952], [2.634, 4.695, 12.388], [5.017, 7.252, 7.168], [8.416, 0.092, 10.931], [5.893, 8.284, 11.621], [9.304, 4.631, 7.845], [4.519, 5.859, 5.019], [5.155, 7.275, 5.542], [0.322, 10.137, 7.036], [0.045, 0.91, 15.224], [4.466, 1.55, 15.242], [6.736, 7.377, 5.158], [8.124, 3.608, 15.155], [4.384, 8.617, 5.12], [4.37, 9.854, 7.666], [9.013, 8.002, 10.413], [9.718, 3.368, 10.324], [8.922, 4.554, 11.162], [8.979, 3.137, 5.695], [8.758, 1.553, 17.513], [10.008, 3.449, 8.73], [4.501, 4.923, 14.267], [8.344, 4.131, 12.59], [3.716, 2.896, 21.461], [4.053, 2.274, 17.019], [8.959, 1.485, 20.976], [3.718, 1.524, 22.936], [1.969, 4.014, 21.159], [1.62, 8.772, 17.3], [0.217, 2.9, 21.456], [7.104, 3.181, 19.446], [3.483, 8.063, 17.512], [8.647, 7.32, 14.785], [5.465, 1.486, 20.975], [3.714, 6.784, 22.906], [3.586, 9.502, 19.206], [3.004, 3.901, 16.537], [5.481, 3.909, 17.099], [1.971, 9.271, 21.147], [7.311, 2.979, 17.6], [6.712, 6.1, 15.949], [7.217, 4.345, 22.98], [1.271, 2.791, 18.585], [3.713, 4.342, 22.981], [0.22, 8.154, 21.427], [5.465, 5.492, 22.545], [8.965, 4.011, 21.164], [9.435, 9.196, 16.924], [3.722, 9.58, 22.965], [8.969, 0.23, 22.553], [9.086, 9.791, 18.833], [5.464, 4.012, 21.169], [0.219, 4.344, 22.974], [7.219, 8.151, 21.432], [5.447, 0.204, 19.051], [0.216, 6.784, 22.899], [5.462, 6.739, 20.953], [2.34, 1.012, 17.095], [1.36, 4.607, 17.69], [5.474, 9.269, 21.15], [1.969, 6.744, 20.949], [4.408, 7.602, 15.8], [7.72, 7.765, 18.781], [7.214, 1.526, 22.937], [0.221, 9.582, 22.965], [0.218, 1.525, 22.926], [0.164, 1.805, 17.077], [3.721, 8.152, 21.429], [7.214, 6.784, 22.908], [6.469, 7.622, 17.231], [10.396, 5.597, 14.346], [2.715, 6.208, 17.33], [10.496, 3.78, 16.507], [8.961, 6.74, 20.95], [7.223, 9.581, 22.971], [3.855, 1.794, 19.107], [5.922, 1.429, 17.56], [10.323, 8.178, 19.338], [1.968, 5.492, 22.538], [0.359, 5.21, 19.29], [7.214, 2.898, 21.462], [0.218, 0.434, 18.823], [9.365, 6.349, 18.93], [8.966, 5.492, 22.54], [5.384, 9.27, 17.514], [8.293, 4.99, 17.743], [5.472, 0.23, 22.554], [1.972, 1.488, 20.974], [8.706, 5.448, 15.788], [8.969, 9.269, 21.148], [1.972, 0.23, 22.551], [6.324, 9.215, 12.868], [2.2, 0.561, 19.029], [4.474, 5.442, 16.19], [7.285, 10.293, 19.457], [7.91, 1.603, 13.326], [4.305, 8.046, 11.462], [8.671, 9.83, 13.761], [9.669, 1.273, 11.437], [2.457, 9.818, 11.343], [4.712, 9.078, 14.045], [5.086, 6.604, 18.143], [4.398, 2.644, 12.859], [6.041, 0.949, 11.682], [1.125, 4.366, 13.558], [5.667, 5.262, 19.432], [0.579, 8.176, 15.034], [3.03, 6.173, 10.542], [5.103, 4.711, 11.572]]}, "structure_after_r2SCAN": {"cell_angstrom": [10.5, 10.5, 28.0], "elements": "Si O Si Si Si O O Si O O Si O O O O O Si O Si O O O O Si O Si Si O O O O Si O O O Si Si Si O O O Si Si Si Si O Si O O O O O O Si O O Si O O O O O O O O O Si O O Si O O Hf Hf O O O O Hf O Hf O O O O O O O Hf O O O O Hf Hf O O O Hf Hf O O Hf Hf O O O Hf O O O O O O O Hf Hf O Hf O O O O O O O O Hf O Hf O Hf Hf O O Hf O Hf O Hf O Hf Hf O O O Sr Li Sr Li O O Sr Li Li O Sr O", "tags": "00010100000110000111010101100011010000111011011010101100001101001110101121222121112211121121222212212221221122112221221111221112121121122122111111111111111111", "positions_angstrom": [[4.517, 4.554, 6.01], [3.075, 4.313, 6.703], [4.161, 9.939, 6.027], [0.779, 8.344, 16.607], [8.043, 7.101, 6.092], [4.231, 0.623, 10.044], [4.951, 3.144, 5.353], [3.866, 0.668, 8.508], [1.1, 3.578, 8.37], [8.564, 9.489, 8.458], [5.426, 1.963, 6.37], [0.663, 0.551, 12.591], [10.572, 2.943, 13.509], [9.339, 2.092, 8.098], [1.422, 2.11, 6.262], [8.844, 5.83, 5.496], [1.598, 0.598, 6.843], [7.778, 4.935, 10.31], [3.989, 1.575, 13.876], [6.704, 9.018, 10.288], [9.036, 8.365, 6.154], [4.12, 0.158, 13.16], [6.899, 2.22, 6.936], [8.927, 3.093, 13.716], [2.257, 0.732, 8.322], [6.436, 5.65, 10.837], [8.286, 9.394, 10.046], [7.51, 6.721, 7.59], [4.508, 1.939, 7.724], [8.569, 0.456, 6.201], [10.581, 7.955, 12.653], [10.522, 7.458, 11.092], [5.689, 4.797, 7.116], [10.772, 6.774, 16.97], [2.621, 10.382, 5.807], [6.006, 6.187, 7.889], [9.541, 4.578, 6.211], [8.461, 1.982, 6.717], [6.828, 6.884, 11.763], [5.638, 6.087, 9.453], [1.434, 7.788, 10.455], [9.264, 9.726, 6.991], [4.45, 4.341, 12.915], [10.577, 7.301, 14.138], [1.624, 3.633, 6.817], [2.444, 2.102, 13.998], [0.924, 1.546, 13.823], [5.227, 0.574, 5.555], [10.24, 5.838, 11.086], [0.638, 4.596, 5.952], [2.963, 4.805, 12.556], [5.017, 7.252, 7.168], [8.568, 0.2, 10.903], [6.071, 8.346, 11.681], [9.304, 4.631, 7.845], [4.519, 5.859, 5.019], [5.155, 7.275, 5.542], [0.322, 10.137, 7.036], [0.388, 0.993, 15.23], [4.84, 1.61, 15.223], [6.736, 7.377, 5.158], [8.536, 3.708, 15.173], [4.384, 8.617, 5.12], [4.37, 9.854, 7.666], [9.21, 8.132, 10.482], [9.809, 3.418, 10.335], [9.133, 4.68, 11.165], [8.979, 3.137, 5.695], [9.302, 1.705, 17.528], [10.008, 3.449, 8.73], [5.036, 5.002, 14.248], [8.636, 4.306, 12.631], [4.312, 2.927, 21.438], [4.556, 2.404, 17.0], [9.555, 1.516, 20.953], [4.314, 1.555, 22.912], [2.564, 4.045, 21.136], [2.174, 8.848, 17.237], [0.813, 2.93, 21.433], [7.673, 3.239, 19.425], [4.046, 8.171, 17.483], [9.1, 7.487, 14.79], [6.06, 1.516, 20.952], [4.31, 6.815, 22.883], [4.164, 9.612, 19.154], [3.527, 4.015, 16.429], [5.972, 4.037, 17.15], [2.567, 9.302, 21.124], [7.839, 3.088, 17.578], [7.213, 6.212, 15.956], [7.812, 4.375, 22.957], [1.848, 2.91, 18.537], [4.309, 4.373, 22.958], [0.815, 8.185, 21.404], [6.06, 5.523, 22.522], [9.56, 4.042, 21.141], [9.982, 9.277, 16.96], [4.318, 9.611, 22.942], [9.565, 0.26, 22.53], [9.67, 9.874, 18.871], [6.06, 4.043, 21.146], [0.814, 4.375, 22.951], [7.815, 8.182, 21.408], [6.029, 0.326, 18.996], [0.811, 6.815, 22.876], [6.058, 6.77, 20.93], [2.852, 1.114, 17.072], [1.912, 4.712, 17.631], [6.069, 9.3, 21.127], [2.564, 6.775, 20.926], [4.922, 7.718, 15.76], [8.272, 7.844, 18.842], [7.809, 1.557, 22.914], [0.816, 9.612, 22.942], [0.814, 1.556, 22.903], [0.692, 1.912, 17.06], [4.316, 8.182, 21.406], [7.809, 6.815, 22.885], [7.046, 7.736, 17.267], [10.799, 5.726, 14.299], [3.296, 6.299, 17.342], [11.058, 3.871, 16.434], [9.556, 6.771, 20.927], [7.819, 9.612, 22.948], [4.415, 1.9, 19.079], [6.445, 1.545, 17.478], [10.917, 8.24, 19.32], [2.564, 5.523, 22.515], [0.93, 5.301, 19.246], [7.809, 2.929, 21.439], [0.784, 0.534, 18.81], [9.941, 6.432, 18.909], [9.562, 5.523, 22.517], [5.97, 9.377, 17.465], [8.839, 5.094, 17.714], [6.067, 0.261, 22.531], [2.568, 1.518, 20.951], [9.18, 5.557, 15.764], [9.564, 9.3, 21.125], [2.568, 0.261, 22.528], [6.566, 9.277, 12.901], [2.763, 0.65, 18.998], [5.018, 5.559, 16.17], [7.85, 10.398, 19.407], [8.23, 1.744, 13.242], [4.488, 8.099, 11.533], [8.921, 9.912, 13.678], [9.78, 1.409, 11.515], [2.632, 9.848, 11.446], [5.04, 9.146, 14.171], [5.634, 6.752, 18.144], [4.682, 2.707, 12.878], [6.197, 0.997, 11.661], [1.506, 4.381, 13.729], [6.182, 5.336, 19.409], [1.071, 8.276, 14.983], [3.208, 6.215, 10.649], [5.348, 4.724, 11.552]]}, "run_times": ["melt and quench of 2 cells with the learned potential PET-MAD, 64 runs (158 atoms): 2,682 to 5,552 s each on 4 vCPUs (AMD EPYC, Intel Xeon).", "r²SCAN relaxation, 128 runs (158 atoms): 75 to 1,528 s each on 16 vCPUs (AMD EPYC, Intel Xeon).", "HSE06 single point, 4 runs (158 atoms): 374 to 922 s each on 16 vCPUs (AMD EPYC, Intel Xeon)."]}